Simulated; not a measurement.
{"series": "Reductive elimination of H–nPr from MH3(nPr), in the gas", "what_changes": "the central atom, M", "about": "These values are gathered from the members' own records, and the series may have further members that aren't given here. A pair of members is compared in the methods that have both. The methods disagree on it if two put it in opposite orders, each by more than any stated margin, and it's otherwise too close to tell if one is within that margin. Signs are counted likewise. A percentage is null where the mean size is within the margin. Agreement between methods doesn't show that they're right.", "quantities": [{"quantity": "the reaction's enthalpy at 298 K, in kJ/mol", "methods_and_checks": ["Single points, in Gaussian bases, on PBE0-D3(BJ) structures, with shared vibrational and spin–orbit terms. CCSD(T) is in a triple-zeta basis, with MP2's correction to quadruple zeta. A member may never have been made. The check that follows covers only the members that are marked as within it. On 16 measured enthalpies of reductive elimination (of H2, CH4, SiH4 or a halogen, mostly from groups 13 and 14), ωB97M-V is off by a mean of 11 kJ/mol (3.7%), and passes the marks that were set beforehand."], "members": [{"member": "SiH3(nPr)", "note": "It's within the check.", "ωB97M-V": 217.8, "PBE0-D3(BJ)": 233.1, "r²SCAN-D4": 239.1, "ωB97M(2)": 222.2, "CCSD(T)": 218.7}, {"member": "GeH3(nPr)", "ωB97M-V": 125.6, "PBE0-D3(BJ)": 140.1, "r²SCAN-D4": 145.8, "ωB97M(2)": 137.0, "CCSD(T)": 133.5}, {"member": "SnH3(nPr)", "ωB97M-V": 53.3, "PBE0-D3(BJ)": 58.3, "r²SCAN-D4": 59.5, "ωB97M(2)": 57.0, "CCSD(T)": 51.6}], "agreement": {"margin": 4.0, "all methods": {"on_each_member's_sign": {"agree": 3, "disagree": 0}, "on_each_pair's_order": {"agree": 3, "disagree": 0}}, "PBE0-D3(BJ) against ωB97M-V": {"on_each_member's_sign": {"agree": 3, "disagree": 0}, "on_each_pair's_order": {"agree": 3, "disagree": 0}, "mean_difference": 11.6, "mean_absolute_difference_as_percent_of_the_mean_size": 8.8, "mean_absolute_difference_in_changes_between_members_as_percent_of_their_mean_size": 6.3}, "r²SCAN-D4 against ωB97M-V": {"on_each_member's_sign": {"agree": 3, "disagree": 0}, "on_each_pair's_order": {"agree": 3, "disagree": 0}, "mean_difference": 15.9, "mean_absolute_difference_as_percent_of_the_mean_size": 12.0, "mean_absolute_difference_in_changes_between_members_as_percent_of_their_mean_size": 9.2}, "ωB97M(2) against ωB97M-V": {"on_each_member's_sign": {"agree": 3, "disagree": 0}, "on_each_pair's_order": {"agree": 3, "disagree": 0}, "mean_difference": 6.5, "mean_absolute_difference_as_percent_of_the_mean_size": 4.9, "mean_absolute_difference_in_changes_between_members_as_percent_of_their_mean_size": 4.7}, "CCSD(T) against ωB97M-V": {"on_each_member's_sign": {"agree": 3, "disagree": 0}, "on_each_pair's_order": {"agree": 3, "disagree": 0}, "mean_difference": 2.37, "mean_absolute_difference_as_percent_of_the_mean_size": 2.6, "mean_absolute_difference_in_changes_between_members_as_percent_of_their_mean_size": 5.8}}}, {"quantity": "the saddle point's enthalpy over the separate reactants at 298 K, in kJ/mol", "methods_and_checks": ["Single points, in Gaussian bases, on PBE0-D3(BJ) structures, with shared vibrational and spin–orbit terms. CCSD(T) is in a triple-zeta basis, with MP2's correction to quadruple zeta. A member may never have been made. The check that follows covers only the members that are marked as within it. A check on 9 measured activation energies (of β-hydride elimination from alkyls of B, Al and Ga, and of the decay of SiH4, Si2H6 and GeH4) missed its marks, as only 5 gave a saddle in PBE0. With ωB97M-V added for such saddles, 9 of the same cases give one, and ωB97M-V is off by a mean of 10 kJ/mol (6.3%), and most on Si2H6, whose saddle lies under its products. Its changes between like molecules are 83% off, and too few are clear for a verdict."], "members": [{"member": "SiH3(nPr)", "note": "It's within the check.", "ωB97M-V": 292.9, "PBE0-D3(BJ)": 278.7, "r²SCAN-D4": 271.9, "ωB97M(2)": 297.0, "CCSD(T)": 288.4}, {"member": "GeH3(nPr)", "note": "It's within the check.", "ωB97M-V": 249.7, "PBE0-D3(BJ)": 236.9, "r²SCAN-D4": 225.9, "ωB97M(2)": 253.2, "CCSD(T)": 240.0}, {"member": "SnH3(nPr)", "ωB97M-V": 232.4, "PBE0-D3(BJ)": 214.2, "r²SCAN-D4": 200.7, "ωB97M(2)": 230.7, "CCSD(T)": 213.8}], "agreement": {"margin": 4.0, "all methods": {"on_each_member's_sign": {"agree": 3, "disagree": 0}, "on_each_pair's_order": {"agree": 3, "disagree": 0}}, "PBE0-D3(BJ) against ωB97M-V": {"on_each_member's_sign": {"agree": 3, "disagree": 0}, "on_each_pair's_order": {"agree": 3, "disagree": 0}, "mean_difference": -15.1, "mean_absolute_difference_as_percent_of_the_mean_size": 5.8, "mean_absolute_difference_in_changes_between_members_as_percent_of_their_mean_size": 8.9}, "r²SCAN-D4 against ωB97M-V": {"on_each_member's_sign": {"agree": 3, "disagree": 0}, "on_each_pair's_order": {"agree": 3, "disagree": 0}, "mean_difference": -25.5, "mean_absolute_difference_as_percent_of_the_mean_size": 9.9, "mean_absolute_difference_in_changes_between_members_as_percent_of_their_mean_size": 17.7}, "ωB97M(2) against ωB97M-V": {"on_each_member's_sign": {"agree": 3, "disagree": 0}, "on_each_pair's_order": {"agree": 3, "disagree": 0}, "mean_difference": 1.97, "mean_absolute_difference_as_percent_of_the_mean_size": 1.2, "mean_absolute_difference_in_changes_between_members_as_percent_of_their_mean_size": 9.6}, "CCSD(T) against ωB97M-V": {"on_each_member's_sign": {"agree": 3, "disagree": 0}, "on_each_pair's_order": {"agree": 3, "disagree": 0}, "mean_difference": -10.9, "mean_absolute_difference_as_percent_of_the_mean_size": 4.2, "mean_absolute_difference_in_changes_between_members_as_percent_of_their_mean_size": 23.3}}}]}